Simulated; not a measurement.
{"formula": "Ba2SbO2SI", "space_group": "P2_1/m", "property": "electric field gradients and quadrupole couplings", "method": {"name": "r²SCAN+rVV10", "program": "dft", "known_error": "In our tests on 74 crystals, 83 quadrupole couplings of various elements lay typically 10% from the measured ones, and within 25% four times in five, though small ones can be far off."}, "notes": ["The gradients are for atoms at rest. Vzz is the tensor's principal value of largest size. A coupling is the size of eQVzz/h, for the isotope's tabulated quadrupole moment Q (Stone, IAEA, INDC(NDS)-0833, 2021). A site's number counts its element's sites in the structure's order.", "Spin–orbit coupling is left out, which can move the gradients at and beside Sb and I. In our tests it moved some heavy elements' by next to nothing, and Bi's in Bi₂Se₃ by over half.", "The remaining notes are on the crystal's structure and ground state.", "The gap in r²SCAN+rVV10 is typically 20 to 30% too narrow, by our tests."], "caution": "Some of these results are doubtful; see the notes after them.", "structure": {"cell": {"a": 7.739, "b": 6.052, "c": 8.004, "beta": 92.65}, "sites": [["Ba", "2e", 0.0814, 0.25, 0.3423], ["Ba", "2e", 0.3342, 0.25, 0.8215], ["Sb", "2e", 0.6367, 0.25, 0.4666], ["O", "4f", 0.2041, 0.5121, 0.5838], ["S", "2e", 0.4716, 0.25, 0.2012], ["I", "2e", 0.8656, 0.25, 0.8992]], "relaxed_in": "r²SCAN+rVV10", "starting_structure": "a calculated one from the Open Quantum Materials Database"}, "values": {"sites": {"Ba1": {"Vzz_1e21_V_per_m2": -6.5, "asymmetry": 0.58, "isotope": "137Ba", "quadrupole_coupling_size_MHz": 37.1, "highest_NQR_line_MHz": 19.5}, "Ba2": {"Vzz_1e21_V_per_m2": 14.9, "asymmetry": 0.57, "isotope": "137Ba", "quadrupole_coupling_size_MHz": 85.0, "highest_NQR_line_MHz": 44.8}, "Sb": {"Vzz_1e21_V_per_m2": -32.6, "asymmetry": 0.06, "isotope": "121Sb", "quadrupole_coupling_size_MHz": 429, "highest_NQR_line_MHz": 128}, "O": {"Vzz_1e21_V_per_m2": 8.22, "asymmetry": 0.13, "isotope": "17O", "quadrupole_coupling_size_MHz": 5.09, "highest_NQR_line_MHz": 1.52}, "S": {"Vzz_1e21_V_per_m2": 10.5, "asymmetry": 0.35, "isotope": "33S", "quadrupole_coupling_size_MHz": 17.6, "highest_NQR_line_MHz": 8.98}, "I": {"Vzz_1e21_V_per_m2": -4.15, "asymmetry": 0.87, "Vzz_axis": "along b", "isotope": "127I", "quadrupole_coupling_size_MHz": 69.0, "highest_NQR_line_MHz": 18.6}}}, "ground_state": {"method": "r²SCAN+rVV10", "program": "dft", "energy_above_hull_meV_per_atom": 0, "magnetic_order": "none"}, "notes_on_the_results": {"notes": ["By Löwdin's projections, I's p orbital along the axis of Vzz holds 1.79 electrons, and the two across it 1.78 each on average. These counts move charge from anions to cations, so they compare only between sites with like neighbours, and to about 0.03 electron. In our tests an imbalance of under 0.2 electron followed the gradient poorly.", "Where the asymmetry is near 1, Vzz's sign and axis say little."]}, "run_times": {"this_property": ["r²SCAN+rVV10 single point with electric field gradients (14 atoms, 120 k-points): 11 s on 16 vCPUs (AMD EPYC).", "r²SCAN+rVV10 single point (14 atoms, 120 k-points): 26 s on 16 vCPUs (Intel Xeon).", "Together these used 9.9 vCPU-minutes."]}}